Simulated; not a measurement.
{"formula": "NbNiCuZn", "space_group": "F-43m", "property": "relaxed structure and formation energy", "method": {"name": "r²SCAN", "program": "dft", "known_error": "On alloys and other crystals with few anions or none in our tests, it missed measured formation enthalpies by 0.05 eV per atom and volumes by 1.5% on average. Its competing phases and elements may have used any of our builds. Put on one zero, their energies agreed within 0.13 meV per atom in nine of ten, but about one magnetic run in fifty ended in another state."}, "notes": ["A learned potential took the relaxation's first steps, and DFT finished it. No distortion of lower symmetry was looked for, except any that an order of spins or orbitals brings, so the crystal may be unstable against one.", "The hull is built from a list of measured and predicted phases of these elements, in the same method. Most of those were relaxed by a learned potential and then loosely by DFT, which in a few left the potential's cell as it was.", "In our tests the cohesive energies of 22 transition metals missed by 0.4 eV per atom on average, and a compound carries its elements' errors in proportion.", "The states at the Fermi level are averaged over about 0.1 eV.", "The formation energy is relative to bcc Nb, ferromagnetic fcc Ni, fcc Cu and hcp Zn.", "Our list of phases has no other structure of this formula, so none was compared."], "structure": {"cell": {"a": 5.958}, "sites": [["Nb", "4a", 0, 0, 0], ["Ni", "4c", 0.25, 0.25, 0.25], ["Cu", "4d", 0.75, 0.75, 0.75], ["Zn", "4b", 0.5, 0.5, 0.5]], "relaxed_in": "r²SCAN", "before_relaxation": {"source": "a calculated one from the Open Quantum Materials Database", "space_group": "F-43m", "cell": {"a": 6.015}, "sites": [["Nb", "4a", 0, 0, 0], ["Ni", "4c", 0.25, 0.25, 0.25], ["Cu", "4d", 0.75, 0.75, 0.75], ["Zn", "4b", 0.5, 0.5, 0.5]]}}, "values": {"formation_energy_eV_per_atom": -0.141, "energy_above_hull_meV_per_atom": 44, "cohesive_energy_eV_per_atom": 4.25, "band_gap_eV": 0.0, "states_at_fermi_level_per_eV_per_atom": 0.35, "unenhanced_sommerfeld_coefficient_mJ_per_K2_per_mol_of_atoms": 0.82, "density_g_per_cm3": 8.81, "volume_Å3_per_atom": 13.22, "magnetic_order": "none", "dimensions_of_bonding": 3, "is_polar": false, "nearest_neighbours_Å": {"Nb–Cu": 2.58, "Nb–Ni": 2.58, "Ni–Zn": 2.58}, "neighbours": {"Nb": "4 Ni at 2.58 Å, 4 Cu at 2.58 Å and 6 Zn at 2.98 Å", "Ni": "4 Nb at 2.58 Å, 4 Zn at 2.58 Å and 6 Cu at 2.98 Å", "Cu": "4 Nb at 2.58 Å, 4 Zn at 2.58 Å and 6 Ni at 2.98 Å", "Zn": "4 Ni at 2.58 Å, 4 Cu at 2.58 Å and 6 Nb at 2.98 Å"}, "lowest_mixture_of_other_formulas": [{"formula": "Cu3Zn", "space_group": "Pm-3m", "share_of_atoms": 0.333, "formation_energy_eV_per_atom": -0.076, "structure_is_by_analogy": true}, {"formula": "NbZn2", "space_group": "P6_3/mmc", "share_of_atoms": 0.25, "formation_energy_eV_per_atom": -0.232, "structure_is_from": "the Materials Project"}, {"formula": "Nb7Ni6", "space_group": "R-3m", "share_of_atoms": 0.217, "formation_energy_eV_per_atom": -0.21, "structure_is_from": "the Materials Project"}, {"formula": "NbNi3", "space_group": "Pmmn", "share_of_atoms": 0.2, "formation_energy_eV_per_atom": -0.281, "structure_is_from": "the Materials Project"}], "energy_above_that_mixture_meV_per_atom": 44}, "notes_on_the_results": {"notes": ["No lower state came from starting with parallel or opposed spins."]}, "run_times": {"relaxation_and_ground_state": ["The learned potential PET-OMat, first guess at the structure, which DFT may not use (4 atoms): 13 s on 4 vCPUs (AMD EPYC).", "r²SCAN single point, 8 runs: from 5 s (4 atoms, 9×9×9 k-mesh, light settings) to 19 s (8 atoms, 432 k-points, spin-polarised, light settings) on 4 vCPUs (AMD EPYC), summing to 74 s.", "r²SCAN relaxation, 2 runs (4 atoms, 4 steps): 8 s (9×9×9 k-mesh) and 20 s (16×16×16 k-mesh) on 4 vCPUs (AMD EPYC).", "r²SCAN single point with band energies (4 atoms, 1,024 k-points, bands at 145 k-points): 10 s on 4 vCPUs (AMD EPYC).", "Together these used 8.3 vCPU-minutes."]}}